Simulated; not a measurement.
{"formula": "HfZrFe", "space_group": "C2/m", "property": "altermagnetism and spin splitting", "method": {"name": "r²SCAN", "program": "dft", "known_error": "Its classing of a given order agreed with a second analysis for all 137 antiferromagnets in our tests, so it is as sure as the calculated order and structure."}, "notes": ["The values leave out spin–orbit coupling.", "The remaining notes are on the crystal's structure and ground state.", "r²SCAN puts the magnetic metals Cr, Fe and Co too low in energy beside many of their compounds, so one that has been made can seem unstable, most of all where that element is among its competing phases.", "r²SCAN can give a metal moments that are too large, or that the real one lacks, and can choose the wrong order."], "values": {"is_altermagnet": false, "largest_spin_moment_within_a_sphere_μB": 1.54}, "structure": {"cell": {"a": 11.073, "b": 3.337, "c": 7.346, "beta": 123.96}, "sites": [["Hf", "4i", 0.1622, 0, 0.0695], ["Zr", "4i", 0.4121, 0, 0.6269], ["Fe", "4i", 0.1345, 0, 0.6807]], "relaxed_in": "r²SCAN", "starting_structure": "a calculated one from the Alexandria database"}, "ground_state": {"method": "r²SCAN", "program": "dft", "energy_above_hull_meV_per_atom": 148, "magnetic_order": "antiferromagnetic"}, "notes_on_the_results": {"notes": ["In the calculated order, spins are parallel out to 3.34 Å, and opposed in all of the Fe–Fe pairs at 4.23 Å and in none at 4.27 Å. The real crystal's pattern can be another.", "It isn't an altermagnet, since a translation takes one spin's atoms to the other's, which makes the two spins' bands the same at every k-point. None of the orders that were searched is one."]}}